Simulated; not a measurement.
{"formula": "K3NaPu2O9", "space_group": "P-3m1", "property": "relaxed structure and formation energy", "method": {"name": "r²SCAN+U (U = 1 eV on Pu)", "program": "dft", "known_error": "On 18 oxides and halides of Np and Pu in our tests, each left out of the fit of its elements' energies, it missed measured formation enthalpies by 0.04 eV per atom on average, but, partly against estimated enthalpies, it put some halides 0.05 to 0.27 too low."}, "notes": ["A learned potential took the relaxation's first steps, and DFT finished it. No distortion of lower symmetry was looked for, except any that an order of spins or orbitals brings, so the crystal may be unstable against one.", "The values with spin–orbit coupling rest on a further run, with no atom moved and the spins started along c. All the others leave it out.", "The hull is built from a list of measured and predicted phases of these elements, in the same method. Most of those were relaxed by a learned potential and then loosely by DFT, which in a few left the potential's cell as it was.", "The energies of the metals with a U, and of O₂, F₂ and Cl₂, each have a shift that is fitted to measured formation enthalpies.", "The density takes Pu's mass number as 244.", "A label such as K1 counts that element's sites, in the structure's order.", "The formation energy is relative to bcc K, bcc Na, Pu's fitted energy and O₂'s fitted energy.", "Our list of phases has no other structure of this formula, so none was compared.", "The moments on plutonium are the spins alone, without the orbital moment, which opposes the spin and is usually as large or larger. The real moments on plutonium, and their order, may be quite different, or they may vanish.", "Plutonium has no stable isotope, so this crystal is radioactive.", "The formation energy isn't corrected for spin–orbit coupling.", "In our tests on NpO₂ and PuO₂, the gap in r²SCAN+U was 0.9 to 1.4 eV too narrow (against the measured gaps in McCleskey et al., J. Appl. Phys. 113, 013515, 2013).", "With spin–orbit coupling a gap in r²SCAN+U is usually too narrow, so it needn't be nearer the real one than the gap without.", "r²SCAN+U can choose the wrong magnetic order, or give one to a crystal that really has none."], "caution": "Some of these results are doubtful; see the notes after them.", "structure": {"cell": {"a": 5.977, "c": 7.397}, "sites": [["K", "1a", 0, 0, 0], ["K", "2d", "1/3", "2/3", 0.3503], ["Na", "1b", 0, 0, 0.5], ["Pu", "2d", "1/3", "2/3", 0.837], ["O", "3e", 0.5, 0, 0], ["O", "6i", 0.1818, 0.8182, 0.6896]], "relaxed_in": "r²SCAN+U (U = 1 eV on Pu)", "before_relaxation": {"source": "a calculated one from the Alexandria database", "space_group": "P-3m1", "cell": {"a": 6.07, "c": 7.508}, "sites": [["K", "1a", 0, 0, 0], ["K", "2d", "1/3", "2/3", 0.3512], ["Na", "1b", 0, 0, 0.5], ["Pu", "2d", "1/3", "2/3", 0.8396], ["O", "3e", 0.5, 0, 0], ["O", "6i", 0.1826, 0.8174, 0.6917]]}}, "values": {"formation_energy_eV_per_atom": -2.251, "energy_above_hull_meV_per_atom": 70, "band_gap_eV": 1.79, "gap_is_direct": true, "least_direct_gap_eV": 1.79, "density_g_per_cm3": 5.6, "volume_Å3_per_atom": 15.26, "magnetic_order": "antiferromagnetic", "kind_of_order_is_decided_in_this_method": true, "net_moment_μB_per_formula_unit": 0.0, "band_gap_with_spin_orbit_eV": 1.37, "dimensions_of_bonding": 3, "is_polar": false, "nearest_neighbours_Å": {"Pu–O": 1.91, "Na–O": 2.35, "K–O": 2.96}, "neighbours": {"K1": "12 O (6 at 2.97 and 6 at 2.99 Å) [KO₁₂ cuboctahedron]", "K2": "12 O (3 at 2.96, 6 at 3.01 and 3 at 3.11 Å) [KO₁₂ cuboctahedron]", "Na": "6 O at 2.35 Å [NaO₆ octahedron]", "Pu": "6 O (3 at 1.91 and 3 at 2.11 Å) [PuO₆ octahedron, uneven bonds]", "O1": "2 Pu at 2.11 Å (180° apart) and 4 K (2 at 2.99 and 2 at 3.11 Å)", "O2": "1 Pu at 1.91 Å, 1 Na at 2.35 Å and 4 K (1 at 2.96, 1 at 2.97 and 2 at 3.01 Å)"}, "shortest_distances_of_other_pairs_Å": {"K–Pu": 3.6, "K–Na": 3.62}, "lowest_mixture_of_other_formulas": [{"formula": "K4NaPu3O12", "space_group": "I4/mmm", "share_of_atoms": 0.857, "formation_energy_eV_per_atom": -2.46, "structure_is_from": "Alexandria"}, {"formula": "KO2", "space_group": "Immm", "share_of_atoms": 0.086, "formation_energy_eV_per_atom": -1.043, "structure_is_by_analogy": true}, {"formula": "Na5PuO6", "space_group": "C2/m", "share_of_atoms": 0.057, "formation_energy_eV_per_atom": -2.155, "structure_is_by_analogy": true}], "energy_above_that_mixture_meV_per_atom": 70}, "notes_on_the_results": {"notes": ["Through its 6 O, Na shares corners with 6 Pu. Through its 6 O, Pu shares corners with 3 Na and 3 Pu (Pu–O–Pu 180°). That count leaves out K.", "Occupations of the f shells' natural orbitals, out of 1 for each spin, with U = 1 eV on Pu: Pu, majority 0.99, 0.52, 0.50 × 2, 0.27, 0.23 × 2 and minority 0.34, 0.32 × 2, 0.23, 0.21 × 2, 0.00. These 5f orbitals are found without spin–orbit coupling, which would mix them, so the real states are combinations of them.", "The electrons with a U may settle in several states, and this is the lowest that a search found in this cell.", "The band gap is direct, at A."]}, "run_times": {"relaxation_and_ground_state": ["The learned potential PET-OMat, first guess at the structure, which DFT may not use (15 atoms): 11 s on 4 vCPUs (AMD EPYC).", "r²SCAN+U single point, 10 runs: from 8 s (15 atoms, 36 k-points, light settings) to 44 s (30 atoms, 24 k-points, spin-polarised, light settings) on 4 vCPUs (Intel Xeon), summing to 5.0 min.", "r²SCAN+U single point, 7 runs (spin-polarised): from 13 s (30 atoms, 24 k-points, light settings) to 39 s (15 atoms, 240 k-points) on 16 vCPUs (Intel Xeon), summing to 2.4 min.", "r²SCAN+U search for the lowest filling of the orbitals, 2 runs (15 atoms, 18 k-points, spin-polarised, light settings): 41 s to 2.0 min each on 4 vCPUs (Intel Xeon).", "r²SCAN+U relaxation (15 atoms, 36 k-points, spin-polarised, 6 steps): 90 s on 4 vCPUs (Intel Xeon).", "r²SCAN+U single point with band energies, 2 runs (15 atoms, 240 k-points, spin-polarised): 47 s (bands at 11 k-points) and 57 s (bands at 40 k-points) on 16 vCPUs (Intel Xeon).", "r²SCAN+U single point with band energies (15 atoms, 36 k-points, bands at 8 k-points, spin-polarised): 81 s on 4 vCPUs (Intel Xeon).", "r²SCAN+U+SOC single point with band energies, 2 runs (15 atoms, 36 k-points): 68 s (bands at 8 k-points) and 2.5 min (with a search for the band edges over many further k-points) on 16 vCPUs (Intel Xeon).", "Together these used 2.8 vCPU-hours."]}}